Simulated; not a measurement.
{"formula": "NaSc2I6", "space_group": "P-31c", "property": "relaxed structure and formation energy", "method": {"name": "r²SCAN+rVV10", "program": "our DFT code", "known_error": "On compounds with a large volume per atom in our tests, it missed measured formation enthalpies by 0.06 eV per atom and volumes by 1.7% on average. Its competing phases and elements may have used any of our builds. Put on one zero, their energies agreed within 0.13 meV per atom in nine of ten, but about one magnetic run in fifty ended in another state."}, "notes": ["A learned potential took the relaxation's first steps, and DFT finished it. No distortion of lower symmetry was looked for, except any that an order of spins or orbitals brings, so the crystal may be unstable against one.", "The values with spin–orbit coupling rest on a further run, with no atom moved and the spins started along c. All the others leave it out. In our tests on six compounds, our DFT code and VASP differed by 0.01 eV per atom on average in the coupling's effect on the formation energy.", "The hull is built from a list of measured and predicted phases of these elements, in the same method. Most of those were relaxed by a learned potential and then loosely by DFT, which in a few left the potential's cell as it was.", "In our tests the cohesive energies of 22 transition metals missed by 0.4 eV per atom on average, and a compound carries its elements' errors in proportion.", "A label such as Sc1 counts that element's sites, in the structure's order.", "The formation energy is relative to bcc Na, hcp Sc (ferromagnetic in r²SCAN+rVV10, unlike the real metal; the moments lower that metal by about 40 meV per Sc atom) and solid I₂.", "Our list of phases has no other structure of this formula, so none was compared.", "The relaxed crystal is itself among the listed phases, one from the Materials Project.", "Without a U, the gap in r²SCAN+rVV10 of a compound with moments on an open d shell can be several times too narrow.", "r²SCAN+rVV10 can choose the wrong magnetic order, or give one to a crystal that really has none."], "structure": {"cell": {"a": 7.469, "c": 13.655}, "sites": [["Na", "2c", "1/3", "2/3", 0.25], ["Sc", "2a", 0, 0, 0.25], ["Sc", "2b", 0, 0, 0], ["I", "12i", 0.0154, 0.3248, 0.624]], "relaxed_in": "r²SCAN+rVV10", "before_relaxation": {"source": "a calculated one from the Alexandria database", "space_group": "P-31c", "cell": {"a": 7.815, "c": 13.78}, "sites": [["Na", "2c", "1/3", "2/3", 0.25], ["Sc", "2a", 0, 0, 0.25], ["Sc", "2b", 0, 0, 0], ["I", "12i", 0.0072, 0.3072, 0.6246]]}}, "values": {"formation_energy_eV_per_atom": -1.419, "energy_above_hull_meV_per_atom": 0, "cohesive_energy_eV_per_atom": 3.45, "band_gap_eV": 0.81, "gap_is_direct": false, "least_direct_gap_eV": 0.84, "density_g_per_cm3": 4.4, "volume_Å3_per_atom": 36.65, "magnetic_order": "antiferromagnetic", "kind_of_order_is_decided_in_this_method": true, "net_moment_μB_per_formula_unit": 0.0, "formation_energy_with_spin_orbit_eV_per_atom": -1.401, "band_gap_with_spin_orbit_eV": 0.81, "dimensions_of_bonding": 3, "is_polar": false, "nearest_neighbours_Å": {"Sc–I": 2.91, "Na–I": 3.15}, "neighbours": {"Na": "6 I at 3.15 Å [NaI₆ octahedron, angles 86 to 93°]", "Sc1": "6 I at 2.93 Å and 2 Sc at 3.41 Å [ScI₆ octahedron]", "Sc2": "6 I at 2.91 Å and 2 Sc at 3.41 Å [ScI₆ octahedron]", "I": "2 Sc at 2.91 and 2.93 Å and 1 Na at 3.15 Å"}, "lowest_mixture_of_other_formulas": [{"formula": "ScI3", "space_group": "R-3", "share_of_atoms": 0.404, "formation_energy_eV_per_atom": -1.437, "structure_is_by_analogy": true}, {"formula": "Sc12I25", "space_group": "P-1", "share_of_atoms": 0.374, "formation_energy_eV_per_atom": -1.326, "structure_is_from": "the Materials Project"}, {"formula": "NaI", "space_group": "Fm-3m", "share_of_atoms": 0.222, "formation_energy_eV_per_atom": -1.472, "structure_is_from": "the Materials Project"}], "energy_above_that_mixture_meV_per_atom": -16}, "notes_on_the_results": {"notes": ["Through its 6 I, Na shares edges with 3 Sc, and corners with 6 Sc. Through its 6 I, Sc1 shares faces with 2 Sc, and edges with 3 Na. Through its 6 I, Sc2 shares faces with 2 Sc, and corners with 6 Na.", "In its magnetic order, a distortion shifts atoms by up to 0.07 Å, which is averaged out in the structure that is given. Before that averaging, Sc1 has 6 I (3 at 2.91 and 3 at 2.95 Å); Sc2 has 6 I (3 at 2.90 and 3 at 2.93 Å).", "The band gap is indirect, from a point near k = (0.29, 0, 0.5) to a point near k = (0.65, −0.33, 0.5). The least direct gap lies at a point near k = (0.65, −0.33, 0.5). Here k is in the reciprocal axes of the conventional cell."]}, "run_times": {"relaxation_and_ground_state": ["The learned potential PET-MAD, first guess at the structure, which DFT may not use (18 atoms): 13 s on 4 vCPUs (Intel Xeon).", "Our DFT code, r²SCAN+rVV10 single point, 3 runs (18 atoms): from 17 s (48 k-points, light settings) to 31 s (18 k-points, spin-polarised) on 4 vCPUs (Intel Xeon), summing to 75 s.", "Our DFT code, r²SCAN+rVV10 single point, 11 runs: from 11 s (18 atoms, 48 k-points, spin-polarised, light settings) to 41 s (36 atoms, 24 k-points, spin-polarised, light settings) on 16 vCPUs (Intel Xeon), summing to 3.7 min.", "Our DFT code, r²SCAN+rVV10 relaxation, 6 runs (18 atoms): from 24 s (196 k-points, 3 steps) to 58 s (75 k-points, spin-polarised, 5 steps) on 16 vCPUs (Intel Xeon), summing to 4.2 min.", "Our DFT code, r²SCAN+rVV10 single point with band energies, 3 runs (18 atoms, spin-polarised): from 43 s (32 k-points, bands at 8 k-points) to 78 s (75 k-points, bands at 43 k-points) on 16 vCPUs, summing to 2.8 min.", "Our DFT code, r²SCAN+rVV10+SOC single point with band energies (18 atoms, 32 k-points, bands at 8 k-points): 61 s on 16 vCPUs (Intel Xeon).", "Together these used 3.2 vCPU-hours."]}}